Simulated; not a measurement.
{"formula": "Bi3In5S12", "space_group": "C2/m", "property": "point defect", "of": {"defect": "interstitial H"}, "method": {"name": "DD-RSH-CAM supercell at one k-point, with the atoms held where r²SCAN left them after a search in PBEsol, and corrected for its size", "program": "VASP 6.6.1, with our DFT code for the band gap and the permittivities, and pydefect 0.10.1 for the correction"}, "notes": ["Charges from +1 to −1 were calculated, in a supercell of 120 atoms whose images lie 11.7 Å apart. There, at one mean-value k-point, away from Γ, VASP relaxed eleven defect structures with PBEsol, and then, with r²SCAN, the best at each charge that the defect held. A relaxation stops, often at its first step in the second functional, once it is predicted to gain under 4 meV more in the first or 8 meV in the second, and that gain is counted. One that runs out of steps may have up to 50 meV left. The size correction (after Kumagai and Oba) uses a static permittivity of 28 to 63 by axis.", "Only its likeliest places were calculated, so a lower one may have been missed. Only the nearest neighbours are listed, so longer bonds may be left out.", "The remaining notes are on the crystal's structure and ground state.", "With spin–orbit coupling a gap in r²SCAN is usually too narrow, so it needn't be nearer the real one than the gap without."], "caution": "Some of these results are doubtful; see the notes after them.", "structure": {"cell": {"a": 33.42, "b": 3.893, "c": 14.465, "beta": 90.37}, "sites": [["Bi", "4i", 0.1344, 0, 0.4855], ["Bi", "4i", 0.3228, 0, 0.7698], ["Bi", "4i", 0.447, 0, 0.2903], ["In", "2a", 0, 0, 0], ["In", "2c", 0, 0, 0.5], ["In", "4i", 0.0699, 0, 0.22], ["In", "4i", 0.2179, 0, 0.9161], ["In", "4i", 0.3264, 0, 0.2799], ["In", "4i", 0.4022, 0, 0.0058], ["S", "4i", 0.0057, 0, 0.3186], ["S", "4i", 0.0621, 0, 0.9013], ["S", "4i", 0.1144, 0, 0.6816], ["S", "4i", 0.1251, 0, 0.1028], ["S", "4i", 0.1931, 0, 0.3483], ["S", "4i", 0.2217, 0, 0.7372], ["S", "4i", 0.2277, 0, 0.0902], ["S", "4i", 0.3185, 0, 0.459], ["S", "4i", 0.3376, 0, 0.1016], ["S", "4i", 0.397, 0, 0.6897], ["S", "4i", 0.4473, 0, 0.473], ["S", "4i", 0.4661, 0, 0.8947]], "relaxed_in": "r²SCAN", "starting_structure": "a calculated one from the Materials Project"}, "values": {"host_band_gap_eV": 2.24, "stable_charges": [1, -1], "transition_levels": [{"charges": "+1/-1", "above_valence_band_eV": 2.13, "below_conduction_band_eV": 0.11}]}, "ground_state": {"method": "r²SCAN", "program": "our DFT code", "energy_above_hull_meV_per_atom": 10, "magnetic_order": "none"}, "notes_on_the_results": {"notes": ["VASP then ran DD-RSH-CAM on three of the defect's structures and on the perfect cell, with the atoms held. Those are the states that were stable in r²SCAN or might become so, and the hybrid hasn't tested any other charge. The valence-band top is the perfect cell's highest level, moved by r²SCAN's step from its k-point to the true top, and the gap of 2.2 eV is DD-RSH-CAM's by our DFT code. These values leave out spin–orbit coupling, which narrows the ground state's gap by 0.12 eV. DD-RSH-CAM's share of exact exchange falls from 100% at short range to 11% at long range, which is the inverse of the crystal's electronic permittivity, and is half way between at 0.4 Å.", "As the Fermi level rises through the gap, the defect's charge goes from +1 to −1. (+1/−1) lies 2.13 eV above the valence-band top and 0.11 eV below the conduction-band bottom. It takes more than one electron at once (negative U), and there the charge 0 lies 0.10 eV higher by a hydrogen-like estimate.", "Counting from the valence-band top, the study from r²SCAN's energies, in HSE06's gap of 2.1 eV, has (+1/−1) at 2.08 eV. That puts (+1/−1) 0.01 eV below HSE06's conduction-band bottom.", "At a charge of +1, it has 1 S at 1.38 Å. At a charge of −1, it has 1 S at 1.34 Å, and one S atom has moved 0.9 Å towards it.", "The level (+1/−1) lies so near the conduction-band bottom that the charge −1 may not be stable.", "The remaining notes are on the crystal's structure and ground state.", "The crystal's relaxation began in space group P1 with 40 atoms in the primitive cell, and ended within 0.03 Å of the higher symmetry of space group C2/m.", "The ground state's band edges weren't searched for again with spin–orbit coupling, so its gap with that may be too wide.", "Spin–orbit coupling narrows the gap in r²SCAN little, if at all. In our tests on such compounds of Pb, Bi or Po, that gap was typically 20 to 30% narrower than HSE06's, which may itself be too wide."], "on_the_method": {"known_error": "This sort of defect wasn't checked systematically, but donors' levels deeper than 0.1 eV were 0.4 eV from measured ones on average, and anion vacancies' 0.2 eV."}}, "run_times": {"this_property": ["Our DFT code, r²SCAN DFPT permittivity and Born charges with their ground state (40 atoms, 20 k-points, further k-points of its own for the field's response): 2.4 min on 16 vCPUs (AMD EPYC).", "Our DFT code, RPA@r²SCAN dielectric matrix at one q-point with its ground state (40 atoms, 2 k-points, 3,925 empty bands, 100 eV screening cutoff): 9.8 min on 16 vCPUs (Intel Xeon).", "Our DFT code, DD-RSH-CAM single point (40 atoms, 6 k-points): 4.7 min on 32 vCPUs (AMD EPYC).", "Our DFT code, DD-RSH-CAM's screened stand-in single point with band energies (40 atoms, 6 k-points, bands at 4 k-points): 10 min on 32 vCPUs (Intel Xeon).", "Our DFT code, r²SCAN single point, 2 runs (40 atoms): 12 s (10 k-points) and 76 s (48 k-points) on 16 vCPUs (Intel Xeon).", "Our DFT code, HSE06 single point with band energies (40 atoms, 6 k-points, bands at 4 k-points): 5.5 min on 32 vCPUs (Intel Xeon).", "Our DFT code, r²SCAN single point with band energies (40 atoms, 20 k-points, bands at 4 k-points): 17 s on 16 vCPUs (AMD EPYC).", "Our DFT code, r²SCAN DFPT Γ-point phonons, permittivity and Born charges with their ground state (40 atoms, 20 k-points, further k-points of its own for the field's response): 21 min on 16 vCPUs (Intel Xeon).", "Our DFT code, r²SCAN DFPT Γ-point phonons with their ground state (40 atoms, 64 k-points): 74 min on 16 vCPUs (Intel Xeon).", "pydefect, finite-size charge corrections, 14 runs: 2 to 5 s each on 4 vCPUs, summing to 49 s.", "Its runs, timed or not, include those on the perfect crystal, and the semilocal search for the defect's structures."]}}